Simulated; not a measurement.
{"property": "formation energy and charge levels of a defect in a 2D semiconductor or insulator", "host": "monolayer phosphorene (black phosphorus)", "formula": "P", "defect": "an adatom of Ag", "symbol": "Ag_ad", "series": ["Adatoms on monolayer phosphorene, with what is put in changing", "Monolayers with Ag as an adatom, with the host changing"], "method": "Plane-wave PAW DFT in our DFT code, on a free-standing monolayer that repeats only in its plane, with no symmetry and no vibrations. r²SCAN+rVV10 made 81 rough relaxations in a cell of 48 sites at one k-point, from different sites, remade bonds, random moves and net spins, and from the lowest neutral shapes among 120 relaxations in the learned potential PET-MAD and in another. r²SCAN+rVV10 relaxed the lowest few at each charge in the main cell of 144 sites at Γ, and HSE06, which has no dispersion here, relaxed the lowest few of those, and each charge's shape at the next. r²SCAN+rVV10 also tried HSE06's lowest. rev-vdW-DF2 relaxed only r²SCAN+rVV10's lowest, or failing that HSE06's. Each of these three functionals has its own lattice, which is held. Forces were brought under 0.025 eV/Å. The charges from −2 to +2 were tried. The screened hybrid is a single point on HSE06's structure. It is r²SCAN with a share of exact exchange that follows the sheet's calculated screening, from 7% at short range to 100% at long range. Spin–orbit coupling is only in the values that name it, which are single points with any moment along the normal. Each listed charge's lowest state in the main cell was tested by our DFT code's search for lower electronic states. A charged cell is corrected to a lone defect by our own form of the dielectric-slab correction (after Komsa and others, Phys. Rev. X 4, 031044), with r²SCAN+rVV10's static polarisabilities and the far atoms' potentials.", "lab_check_and_known_error": "This kind missed its lab check for levels, sites and ionisation energies, and passed it for the type of doping. The levels were measured by tunnelling in Mo and W dichalcogenides on substrates, while these sheets are free, and are themselves uncertain by 0.1 to 0.35 eV. With spin–orbit shifts added, HSE06's one-electron levels missed 21 measured depths by 0.30 eV on average (14% of the gap, against a mark of 10%), mostly by being shallower, and ordered 87% of clearly different pairs rightly. Its charge transition levels missed 12 by 0.29 eV (15%), the screened hybrid's by 0.27 (14%), and both ordered only 55% rightly. HSE06 had the measured type of doping in 24 of 26 cases, and the site, shape or spin in 10 of 14, some of them measured on thicker crystals, and two hosts' ionisation energies missed by 3% on average. Before doubtful measurements were set aside those were 25 of 29, 10 of 15 and, for three hosts, 6%. No formation energy was checked against a measurement. In r²SCAN+rVV10, and mostly in Mo and W dichalcogenides, a cell about twice as large moved formation energies and levels by 0.02 eV on average (under 1% of the mean energy or gap), though a shallow carrier's can move by 0.2. In that functional VASP repeated 49 formation energies to 0.02 eV on average (0.7% of their mean size), and 99 levels to under 0.01 eV (0.3% of the gap). In 59 cases from across this kind, a search with three times the starts found an HSE06 state that was over 0.1 eV lower (4% of a typical gap) at 10 of 195 charges, by up to 0.85 eV, though at none in a Mo or W dichalcogenide.", "definitions": "A defect counts as named while its guests stay near their sites and no other atom leaves its own by most of a bond. Other defects of the same atoms, such as swaps, weren't searched in full. Charge transition levels are thermodynamic, between the lowest shapes and spins found at each charge, and include the weakly screened energy of charging a sheet in vacuum. Of the band gaps, only the screened hybrid's and G₀W₀'s have that energy too, so a level just beyond another method's edge (a negative depth) can be inside a free sheet's gap. The screened hybrid's depths can be a few tenths of an eV too large, as its gap is mostly wider than G₀W₀'s and lacks spin–orbit coupling. A substrate or a dielectric would narrow the gap, and make donors and acceptors shallower. A carrier spreads over the cell if its mean weight on the outer half of the atoms is over 60% of that on all. A charge that is only such a carrier isn't counted, and a method that doesn't hold a charge has no value for its levels. A defect that is positive at mid-gap acts as a donor, and one that is negative as an acceptor, while a neutral one may still be a deep trap. There two charges are given where a level lies within 0.1 eV, and a neutral defect's spread carrier counts as given up. The screening length is 2π times the in-plane polarisability. One-electron levels are Kohn–Sham eigenvalues above that method's valence band, aligned by the far atoms with no charge correction. They're among the ten bands on either side of the last filled one, less those that spread over the cell. Without spin or spin–orbit coupling each holds two electrons. HSE06's solid reservoirs have r²SCAN+rVV10's cells, which are scaled to its own minimum unless they hold layers, chains or molecules. In a limit that is rich in one of the host's elements, the monolayer sets the other's, and no further compound is considered. A method in which the monolayer is unstable against its elements has no such limits. Heights count from the bent sheet, and nearest atoms are in Å from the defect's middle, with z along the normal. Moments are Hirshfeld's. A small v is a vacancy.", "notes": ["At the charge +2, r²SCAN+rVV10 didn't hold a further hole at the defect.", "At the charge -2, r²SCAN+rVV10 didn't hold a further electron at the defect.", "In the screened hybrid the charge -1 is stable over less than 0.15 eV, which is within the method's error."], "host_values": {"lattice_constants_Å": {"HSE06": [3.284, 4.583], "r²SCAN+rVV10": [3.288, 4.587], "rev-vdW-DF2": [3.309, 4.541]}, "bonds_in_HSE06_Å": {"P–P": [2.2, 2.23]}, "band_gap_eV": {"HSE06": 1.6, "screened hybrid": 2.15, "r²SCAN+rVV10": 1.03, "rev-vdW-DF2": 0.78, "r²SCAN+rVV10 with spin–orbit coupling": 1.03, "G₀W₀ from r²SCAN, on HSE06's structure": 2.18}, "valence_band_from_the_vacuum_eV": {"HSE06": -5.46, "screened hybrid": -5.76, "r²SCAN+rVV10": -5.2, "rev-vdW-DF2": -5.16, "r²SCAN+rVV10 with spin–orbit coupling": -5.2}, "static_screening_length_in_r²SCAN+rVV10_Å": 32.4}, "formation_energy_when_neutral_eV": {"from fcc Ag": {"HSE06": 1.52, "r²SCAN+rVV10": 1.66, "rev-vdW-DF2": 1.42}}, "energy_released_as_the_free_neutral_atom_joins_the_sheet_eV": {"HSE06": 0.86, "r²SCAN+rVV10": 1.5, "rev-vdW-DF2": 1.34}, "charge_with_the_Fermi_level_at_mid_gap": {"HSE06": "+1", "screened hybrid": "+1 or 0", "r²SCAN+rVV10": "+1 or 0", "rev-vdW-DF2": "0"}, "charges_stable_within_the_gap": {"HSE06": [1, 0], "screened hybrid": [1, 0, -1]}, "charge_transition_levels": [{"transition": "(+1/0)", "from_the_vacuum_eV": {"HSE06": -4.52, "screened hybrid": -4.61, "r²SCAN+rVV10": -4.7, "rev-vdW-DF2": -4.9, "r²SCAN+rVV10 with spin–orbit coupling": -4.7}, "above_the_valence_band_eV": {"HSE06": 0.93, "screened hybrid": 1.15, "r²SCAN+rVV10": 0.49, "rev-vdW-DF2": 0.25, "r²SCAN+rVV10 with spin–orbit coupling": 0.49}, "below_the_conduction_band_eV": {"HSE06": 0.66, "screened hybrid": 1.0, "r²SCAN+rVV10": 0.54, "rev-vdW-DF2": 0.53, "r²SCAN+rVV10 with spin–orbit coupling": 0.54}}, {"transition": "(0/-1)", "caution": "Some of these results are doubtful; see the notes after them.", "from_the_vacuum_eV": {"HSE06": -3.64, "screened hybrid": -3.72, "r²SCAN+rVV10": -3.93, "rev-vdW-DF2": -4.14, "r²SCAN+rVV10 with spin–orbit coupling": -3.93}, "above_the_valence_band_eV": {"HSE06": 1.82, "screened hybrid": 2.04, "r²SCAN+rVV10": 1.26, "rev-vdW-DF2": 1.01, "r²SCAN+rVV10 with spin–orbit coupling": 1.26}, "below_the_conduction_band_eV": {"HSE06": -0.22, "screened hybrid": 0.11, "r²SCAN+rVV10": -0.23, "rev-vdW-DF2": -0.23, "r²SCAN+rVV10 with spin–orbit coupling": -0.23}, "notes_on_the_results": {"caution": ["The defect overlaps its images, so this value depends on the cell's size. In r²SCAN+rVV10 it moves by +0.29 eV from Γ to the zone's boundary."]}}], "agreement_of_the_methods": "HSE06, r²SCAN+rVV10 and rev-vdW-DF2 agree on the sign of the formation energy from the elements, and span 0.24 eV, or 14% of the largest. HSE06, screened hybrid, r²SCAN+rVV10 and rev-vdW-DF2 disagree on its charge at mid-gap, though a level lies close to there. From the vacuum, the 4 functionals' (+1/0) levels span 0.38 eV, or 24% of HSE06's gap. From the vacuum, the 4 functionals' (0/-1) levels span 0.50 eV, or 31% of HSE06's gap.", "states": [{"charge": 1, "method": "HSE06", "net_spin_μB": 0, "structure": "One Ag lies 1.42 Å beyond the sheet's outer plane of atoms, in a hollow, with 3 P at 2.44 and 2.60 (×2) Å. The sheet bends by 0.1 Å across the cell.", "Bader_charges_e": ["Ag +0.38"], "one_electron_levels_in_the_gap_eV": {"HSE06": ["1.37: empty, 83% on P, 17% on Ag"], "r²SCAN+rVV10 with spin–orbit coupling": ["0.86 (×2): empty"]}, "charge_correction_eV": 0.65, "nearest_atoms": ["Ag 0.00 0.00 2.52", "P -0.01 1.93 1.02", "P 1.59 -1.48 1.09", "P -1.61 -1.48 1.09", "P -0.01 -2.98 1.01"]}, {"charge": 0, "method": "HSE06", "net_spin_μB": 1, "structure": "One Ag lies 1.59 Å beyond the sheet's outer plane of atoms, in a hollow, with 3 P at 2.48 and 2.66 (×2) Å.", "largest_moments_μB": ["Ag 0.25", "P 0.06", "P 0.05"], "Bader_charges_e": ["Ag +0.22"], "one_electron_levels_in_the_gap_eV": {"HSE06": ["1.23: up, filled, 76% on P, 24% on Ag"], "r²SCAN+rVV10 with spin–orbit coupling": ["0.82: filled"]}, "nearest_atoms": ["Ag 0.00 0.00 2.65", "P 0.00 1.88 1.03", "P -1.62 -1.39 1.06", "P 1.62 -1.39 1.06", "P 0.00 -2.88 1.03"]}, {"charge": -1, "method": "HSE06", "net_spin_μB": 0, "structure": "One Ag lies 1.63 Å beyond the sheet's outer plane of atoms, in a hollow, with 3 P at 2.48 and 2.66 (×2) Å.", "Bader_charges_e": ["Ag +0.18"], "one_electron_levels_in_the_gap_eV": {"HSE06": ["1.35: filled, 85% on P, 15% on Ag"], "r²SCAN+rVV10 with spin–orbit coupling": ["0.85 (×2): filled"]}, "charge_correction_eV": 0.56, "nearest_atoms": ["Ag 0.00 0.00 2.66", "P 0.00 1.86 1.02", "P -1.62 -1.35 1.04", "P 1.62 -1.34 1.04", "P 0.00 -2.83 1.03"]}], "run_times": ["r²SCAN+rVV10 single point in our DFT code (48 atoms): 12 s on 4 vCPUs (AMD EPYC).", "r²SCAN+rVV10 rough relaxations of the search, up to eight in turn, in our DFT code, 15 runs (49 atoms): 48 to 5,323 s each on 4 vCPUs (AMD EPYC, Intel Xeon).", "relaxations with a learned potential, and not DFT (49 atoms): 9 s on one shared H100.", "relaxations with the learned potential PET-MAD, and not DFT (49 atoms): 144 s on 16 vCPUs (AMD EPYC).", "r²SCAN+rVV10 single point in our DFT code, 5 runs (144 to 145 atoms): 32 to 183 s each on 16 vCPUs (AMD EPYC, Intel Xeon).", "r²SCAN+rVV10 relaxation in our DFT code, 7 runs (145 atoms): 82 to 720 s each on 16 vCPUs (AMD EPYC, Intel Xeon).", "HSE06 single point in our DFT code (144 atoms): 13 s on one H200.", "HSE06 relaxation in our DFT code, 5 runs (145 atoms): 17 to 24 s each on one H100.", "HSE06 search for a lower electronic state in our DFT code, 3 runs (145 atoms): 34 to 40 s each on one H100.", "r²SCAN+rVV10 search for a lower electronic state in our DFT code, 3 runs (145 atoms): 325 to 547 s each on 16 vCPUs (Intel Xeon).", "screened hybrid single point in our DFT code (144 atoms): 35 s on one H200.", "screened hybrid single point with a search for a lower electronic state in our DFT code, 3 runs (145 atoms): 39 to 98 s each on one H100.", "rev-vdW-DF2 single point in our DFT code (144 atoms): 20 s on 16 vCPUs (AMD EPYC).", "rev-vdW-DF2 relaxation with a search for a lower electronic state in our DFT code, 3 runs (145 atoms): 80 to 358 s each on 16 vCPUs (AMD EPYC, Intel Xeon).", "r²SCAN+rVV10 spin–orbit single point in our DFT code (144 atoms): 10 s on one H100.", "r²SCAN+rVV10 spin–orbit single point with a search for a lower electronic state in our DFT code, 3 runs (145 atoms): 17 to 28 s each on one H100."]}